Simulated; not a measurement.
{"formula": "Y4SnGeN2", "space_group": "P-6m2", "property": "Mössbauer parameters", "of": {"nucleus": "119Sn"}, "method": {"name": "r²SCAN", "program": "dft", "known_error": "In our tests its isomer shifts missed 27 measured ones by 0.12 mm/s on average, and its splittings were typically a quarter off, and too large for tin(II)."}, "notes": ["The parameters are for atoms at rest. Velocities are for the γ ray of 23.87 keV. The splitting has the sign of eQVzz, for the excited level's tabulated quadrupole moment Q of −132 mb (Stone, IAEA, INDC(NDS)-0833, 2021).", "The isomer shift is against CaSnO₃ or SnO₂, from the density at the nucleus by a straight line that is fitted to the measured shifts of 27 sites. How well it ranks similar crystals hasn't been tested.", "Spin–orbit coupling is left out, which can move the gradients at and beside Sn. In our tests it moved some heavy elements' by next to nothing, and Bi's in Bi₂Se₃ by over half."], "values": {"sites": {"Sn": {"isomer_shift_mm_per_s": 2.18, "quadrupole_splitting_mm_per_s": 2.9, "Vzz_1e21_V_per_m2": -35.0, "asymmetry": 0, "Vzz_axis": "along c"}}}, "structure": {"cell": {"a": 3.543, "c": 14.726}, "sites": [["Y", "2g", 0, 0, 0.3501], ["Y", "2h", "1/3", "2/3", 0.1698], ["Sn", "1a", 0, 0, 0], ["Ge", "1d", "1/3", "2/3", 0.5], ["N", "2i", "2/3", "1/3", 0.2582]], "relaxed_in": "r²SCAN", "starting_structure": "a calculated one from the Open Quantum Materials Database"}, "ground_state": {"method": "r²SCAN", "program": "dft", "energy_above_hull_meV_per_atom": 144, "magnetic_order": "none"}, "notes_on_the_results": {"notes": ["By Löwdin's projections, Sn's valence shell holds 1.46 s and 2.89 p electrons, of which the p orbital along the axis of Vzz holds 1.26 electrons, and the two across it 0.81 each on average. These counts move charge from anions to cations, so they compare only between sites with like neighbours, and to about 0.03 electron. In our tests such counts followed large changes of a gradient, but not always those of about 10%. In a few test crystals an s electron was worth about +3.6 mm/s of shift, and a p electron −0.4."]}, "run_times": {"this_property": ["r²SCAN single point with electric field gradients (8 atoms, 3,174 k-points): 12 s on 16 vCPUs (AMD EPYC).", "r²SCAN single point with electric field gradients (8 atoms, 1,620 k-points): 25 s on 4 vCPUs (Intel Xeon).", "r²SCAN single point (8 atoms, 784 k-points): 21 s on 4 vCPUs (Intel Xeon).", "Together these used 6.3 vCPU-minutes."]}}